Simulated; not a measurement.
{"material": "CuS", "space_group": "Cmcm (63)", "method": "Plane-wave PAW DFT in our DFT code, on a perfect, fully ordered crystal, which may really be disordered, or stable only at another pressure or temperature. The main method, r²SCAN, relaxed it at 0 K within its space group, and searched its primitive cell for a lower electronic or magnetic state. Its Fermi surface is in r²SCAN, PBEsol, LAK (the meta-GGA of Lebeda, Aschebrock and Kümmel) and HSE06, all from that structure and any moments, with no further search. Spin–orbit coupling is left out unless it's named. The interpolated bands were cut into sheets at a row of energies, for a thermal mean at 295 K, and Chambers's formula was summed over the electrons' semiclassical orbits on them, without magnetic breakdown. Except in any section on phonons, the scattering isn't calculated. Every state is assumed to have either the same mean free path λ or the same relaxation time, whose size then cancels from the weak-field Hall coefficient.", "definitions": "The Hall tensor R is that of E = (R B) × J, and is negative for electrons. Its mean is a third of its trace. The Hall density is 1/|eR|, from that mean, and counts the carriers only for a single round pocket. ρλ is the resistivity times an equal path, and its mean is that of the mean conductivity. The Hall mobility is the size of the mean R over the mean resistivity, so in an anisotropic metal it mixes directions. It's left out where the anisotropy is extreme, or puts it above the mobility for every choice of axes. The ballistic conductance is per area of the named plane. x lies along a, y in the plane of a and b, and z at right angles to both.", "tests": "Our tests, as shares of a Hall tensor's largest component (or of 0.5e-10 m³/C, if that is more), for assumed scattering: in the main method, finer meshes and sheets moved about 4,000 metals' tensors at 0 K by a median 0.3%, about one in 100 by over 10%, and the worst by 56%. Our own sum over the triangles stands in for the orbits where the usual sheets failed, where ρλ differs over tenfold between directions, or where the tensors at 0 and 295 K lie very far apart. In PBEsol, VASP with BoltzTraP2 repeated 131 cells of up to 8 atoms within a median 2.5% for equal paths and 5% for equal times, though a tenth were over about 20% off, and the worst 73%. The finer settings moved the mean transverse magnetoresistance at 100 T nm by a median 0.3% of itself and up to 20%, where it's over 0.001%. HSE06's k-mesh is twice as coarse as the others', and neither it nor the phonons' meshes were tested.", "lab_check": "Our Hall coefficients missed their lab check, which was fixed beforehand for equal paths. In 15 nonmagnetic compounds at room temperature, two of them silicides and none an aluminide, the main method's differed from the measured ones by a median 59%, with one sign wrong, and 5 of 14 elements' signs were wrong too. For equal times the compounds' differed by 57%, with no sign wrong. With the phonons' own scattering they differed by 39%, with no sign wrong, in the 14 that gave a value. Most of the measurements are of films or were read off figures, and three doubtful ones were left out. Other studies of three of our worst misses, which we looked for only afterwards, differ from those used by up to tenfold and lie nearer to ours, so these figures may overstate our errors up to twofold.", "series": ["The Cu–S system: Hall coefficients"], "doubts": ["Some of these results are doubtful; see the notes after them."], "with_the_phonons'_scattering": "Its phonons weren't calculated, so its stability is unchecked too.", "Hall_coefficient_at_295_K_for_assumed_scattering_1e-10_m3_C": {"r²SCAN": {"equal_mean_free_paths": {"field along a": 3.53, "field along b": 4.18, "field along c": 6.53, "mean": 4.75}, "equal_relaxation_times": {"field along a": 3.04, "field along b": 4.14, "field along c": 6.62, "mean": 4.6}}, "PBEsol": {"equal_mean_free_paths": {"field along a": 3.45, "field along b": 4.27, "field along c": 6.53, "mean": 4.75}, "equal_relaxation_times": {"field along a": 2.63, "field along b": 3.92, "field along c": 6.61, "mean": 4.38}}, "LAK": {"equal_mean_free_paths": {"field along a": 3.61, "field along b": 4.13, "field along c": 6.52, "mean": 4.75}, "equal_relaxation_times": {"field along a": 3.48, "field along b": 4.4, "field along c": 6.59, "mean": 4.82}}, "HSE06": {"equal_mean_free_paths": {"field along a": 3.74, "field along b": 4.0, "field along c": 6.55, "mean": 4.76}, "equal_relaxation_times": {"field along a": 3.62, "field along b": 4.27, "field along c": 6.67, "mean": 4.85}}}, "its_mean_for_equal_paths": {"sign": "All 4 methods with a value have it positive, though they share that assumption.", "range_across_methods_1e-10_m3_C": 0.01, "as_percent_of_their_mean_size": 0.21}, "from_that_mean": {"r²SCAN": {"sign": "as of holes", "Hall_density_1e22_per_cm3": 1.32, "Hall_density_per_atom": 0.22, "Hall_mobility_for_each_nm_of_path_cm2_V_s": 2.16}, "PBEsol": {"sign": "as of holes", "Hall_density_1e22_per_cm3": 1.31, "Hall_density_per_atom": 0.22, "Hall_mobility_for_each_nm_of_path_cm2_V_s": 2.16}, "LAK": {"sign": "as of holes", "Hall_density_1e22_per_cm3": 1.31, "Hall_density_per_atom": 0.22, "Hall_mobility_for_each_nm_of_path_cm2_V_s": 2.17}, "HSE06": {"sign": "as of holes", "Hall_density_1e22_per_cm3": 1.31, "Hall_density_per_atom": 0.219, "Hall_mobility_for_each_nm_of_path_cm2_V_s": 2.17}}, "by_band_in_r²SCAN_for_equal_paths": {"about": "The bands near the Fermi level, upwards in energy, but for those with next to no part. Two that a screw axis sticks together on a face of the zone count as one.", "bands": [{"percent_of_the_conductivity": 14.0, "part_of_the_mean_Hall_coefficient_1e-10_m3_C": 0.786}, {"percent_of_the_conductivity": 20.4, "part_of_the_mean_Hall_coefficient_1e-10_m3_C": 1.03}, {"percent_of_the_conductivity": 25.9, "part_of_the_mean_Hall_coefficient_1e-10_m3_C": 0.968}, {"percent_of_the_conductivity": 39.6, "part_of_the_mean_Hall_coefficient_1e-10_m3_C": 1.96}]}, "magnetoresistance": {"about": "The rise of the resistivity in a field, in % and to no finer than 0.001, for equal paths. It depends only on the field times the path. A mean is over fields and currents along x, y and z. These values have no lab check.", "transverse_mean": {"r²SCAN": {"100 T nm": 0.78, "1000 T nm": 28.0}, "PBEsol": {"100 T nm": 0.76, "1000 T nm": 27.0}, "LAK": {"100 T nm": 0.84, "1000 T nm": 29.0}, "HSE06": {"100 T nm": 0.79, "1000 T nm": 28.0}}, "longitudinal_mean": {"r²SCAN": {"100 T nm": 0.55, "1000 T nm": 6.1}, "PBEsol": {"100 T nm": 0.52, "1000 T nm": 5.8}, "LAK": {"100 T nm": 0.59, "1000 T nm": 6.5}, "HSE06": {"100 T nm": 0.53, "1000 T nm": 5.8}}, "in_r²SCAN_at_100_T_nm": {"field along x": {"current along x": 0.079, "current along y": 0.056, "current along z": 1.8}, "field along y": {"current along x": 0.059, "current along y": 0.095, "current along z": 1.9}, "field along z": {"current along x": 0.36, "current along y": 0.46, "current along z": 1.5}}}, "Fermi_surface": {"r²SCAN": {"rho_lambda_1e-16_ohm_m2": {"along a": 15.4, "along b": 15.6, "along c": 126.0, "mean": 22.0}, "mean_speed_1e5_m_s": 5.24, "ballistic_conductance_1e15_S_m2": {"(001)": 0.141, "(100)": 0.427, "(010)": 0.419, "(110)": 0.419, "(101)": 0.417, "(011)": 0.392, "(111)": 0.412}}, "PBEsol": {"rho_lambda_1e-16_ohm_m2": {"along a": 15.4, "along b": 15.7, "along c": 124.0, "mean": 22.0}, "mean_speed_1e5_m_s": 5.17, "ballistic_conductance_1e15_S_m2": {"(001)": 0.14, "(100)": 0.427, "(010)": 0.419, "(110)": 0.42, "(101)": 0.417, "(011)": 0.392, "(111)": 0.412}}, "LAK": {"rho_lambda_1e-16_ohm_m2": {"along a": 15.4, "along b": 15.6, "along c": 125.0, "mean": 21.9}, "mean_speed_1e5_m_s": 5.08, "ballistic_conductance_1e15_S_m2": {"(001)": 0.143, "(100)": 0.427, "(010)": 0.419, "(110)": 0.418, "(101)": 0.417, "(011)": 0.391, "(111)": 0.411}}, "HSE06": {"rho_lambda_1e-16_ohm_m2": {"along a": 15.5, "along b": 15.7, "along c": 125.0, "mean": 22.0}, "mean_speed_1e5_m_s": 6.27, "ballistic_conductance_1e15_S_m2": {"(001)": 0.142, "(100)": 0.427, "(010)": 0.417, "(110)": 0.418, "(101)": 0.417, "(011)": 0.391, "(111)": 0.41}}}, "at_0_K": {"Hall_coefficient_1e-10_m3_C": {"r²SCAN": {"equal_mean_free_paths": {"field along a": 3.52, "field along b": 4.16, "field along c": 6.52, "mean": 4.73}, "equal_relaxation_times": {"field along a": 3.04, "field along b": 4.15, "field along c": 6.62, "mean": 4.61}}}, "largest_change_of_a_component_with_finer_meshes_and_sheets_in_r²SCAN": {"equal_mean_free_paths": {"1e-10_m3_C": 0.016, "percent_of_the_largest_component": 0.2}, "equal_relaxation_times": {"1e-10_m3_C": 0.014, "percent_of_the_largest_component": 0.2}}}, "copper_calculated_likewise": {"Hall_coefficient_at_295_K_1e-10_m3_C": {"with_the_phonons'_scattering": {"r²SCAN": -0.399, "PBEsol": -0.389, "RPBE": -0.477}, "equal_mean_free_paths": {"r²SCAN": -0.357, "PBEsol": -0.358, "LAK": -0.35, "HSE06": -0.375}, "equal_relaxation_times": {"r²SCAN": -0.452, "PBEsol": -0.453, "LAK": -0.444, "HSE06": -0.472}}, "transverse_magnetoresistance_at_100_T_nm_percent": {"r²SCAN": 0.027, "PBEsol": 0.027, "LAK": 0.027, "HSE06": 0.028}}, "structure_in_r²SCAN": {"conventional_cell": {"lengths_A": [3.7558, 6.5559, 16.3158], "angles_deg": [90.0, 90.0, 90.0]}, "primitive_vectors_A": [[1.8779, -3.278, 0.0], [1.8779, 3.278, 0.0], [0.0, 0.0, 16.3158]], "fractional_sites": [["Cu", 0.8674, 0.1326, 0.25], ["Cu", 0.1326, 0.8674, 0.75], ["Cu", 0.8376, 0.1624, 0.6073], ["Cu", 0.1624, 0.8376, 0.1073], ["Cu", 0.8376, 0.1624, 0.8927], ["Cu", 0.1624, 0.8376, 0.3927], ["S", 0.1986, 0.8014, 0.25], ["S", 0.8014, 0.1986, 0.75], ["S", 0.5038, 0.4962, 0.5644], ["S", 0.4962, 0.5038, 0.0644], ["S", 0.5038, 0.4962, 0.9356], ["S", 0.4962, 0.5038, 0.4356]]}, "notes_on_the_results": {"doubts": ["In HSE06 the program warned of a possible lower state, with a gap or unpaired spins, though true metals can get that warning too. None was searched for.", "In r²SCAN its ρλ differs 8.2-fold between directions, so a polycrystal's Hall coefficient can lie far from this mean."]}, "run_times": ["r²SCAN relaxation of the crystal, with a search for lower electronic states, in our DFT code (12 atoms): 254 s on 32 vCPUs (Intel Xeon).", "r²SCAN Fermi sheets at 295 K, with their orbits in a magnetic field, in our DFT code (12 atoms): 146 s on 16 vCPUs (Intel Xeon).", "r²SCAN Fermi sheets at 0 K, with their orbits in a magnetic field, in our DFT code, 2 runs (12 atoms): 46 to 75 s each on 16 vCPUs (AMD EPYC, Intel Xeon).", "PBEsol Fermi sheets at 295 K, with their orbits in a magnetic field, in our DFT code (12 atoms): 50 s on 16 vCPUs (AMD EPYC).", "LAK Fermi sheets at 295 K, with their orbits in a magnetic field, in our DFT code (12 atoms): 57 s on 16 vCPUs (AMD EPYC).", "HSE06 Fermi sheets at 295 K, with their orbits in a magnetic field, in our DFT code (12 atoms): 196 s on 16 vCPUs (Intel Xeon)."]}